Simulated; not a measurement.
{"formula": "CaCuAsO4", "space_group": "Imma", "property": "effective masses", "method": {"name": "r²SCAN without spin–orbit coupling or phonons, as the bare bands' conductivity masses, averaged over each edge's carriers at 300 K", "program": "The DFT code and BoltzTraP2 26.3.1", "known_error": "In our tests against HSE06 with spin–orbit coupling, r²SCAN's mean masses were 8% off for the electrons of 12 semiconductors and 13% off for the holes of nine, which were mostly too light."}, "notes": ["A carrier's mass is the harmonic mean over directions.", "The distance to the next band is the least at one k-point, among the states within 0.1 eV of the edge.", "The remaining notes are on the crystal's structure and ground state.", "r²SCAN binds monovalent Cu in oxides too weakly against divalent Cu and the metal, by about 0.1 eV for each Cu atom in our test against measurement. So it makes Cu₂O unstable against CuO and Cu, though the real one is stable.", "r²SCAN puts Cu's and Ag's filled d levels too high, so such a compound's gap is typically 0.8 to 1.5 eV too narrow, and can close."], "values": {"electron_mass_mₑ": 0.75, "electron_masses_by_direction_mₑ": {"along c": 0.51, "along a": 0.79, "along b": 1.3}, "electron_density_of_states_mass_mₑ": 0.81, "effective_density_of_conduction_states_at_300_K_per_cm3": 1.8e+19, "conduction_bottom_at": "Γ", "distance_to_the_next_conduction_band_eV": 0.68, "hole_mass_mₑ": 1.4, "hole_masses_by_direction_mₑ": {"along a": 0.59, "along c": 3.1, "along b": 5.5}, "hole_density_of_states_mass_mₑ": 2.0, "effective_density_of_valence_states_at_300_K_per_cm3": 7.1e+19, "valence_top_at": "Γ", "distance_to_the_next_valence_band_eV": 0.74}, "structure": {"cell": {"a": 5.829, "b": 7.667, "c": 8.002}, "sites": [["Ca", "4a", 0, 0, 0], ["Cu", "4c", 0.25, 0.25, 0.25], ["As", "4e", 0, 0.25, 0.6052], ["O", "8h", 0, 0.0644, 0.713], ["O", "8i", 0.2453, 0.25, 0.4807]], "relaxed_in": "r²SCAN", "starting_structure": "a calculated one from the Alexandria database"}, "ground_state": {"method": "r²SCAN", "program": "dft", "energy_above_hull_meV_per_atom": 87, "magnetic_order": "none"}, "run_times": {"this_property": ["r²SCAN single point with band energies (14 atoms, 45 k-points, bands at 59 k-points): 16 s on 4 vCPUs (AMD EPYC).", "r²SCAN single point with band energies, 4 runs (14 atoms, 45 k-points): from 11 s (bands at 320 k-points) to 15 s (bands at 257 k-points) on 16 vCPUs (AMD EPYC), summing to 50 s.", "BoltzTraP2, band interpolation and Boltzmann transport (14 atoms, 2 bands, 473 irreducible k-points): 5 s on 4 vCPUs (AMD EPYC).", "Together these used 15 vCPU-minutes."]}}